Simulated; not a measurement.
{"formula": "Na2GeP2", "space_group": "Ibam", "property": "effective masses", "method": {"name": "r²SCAN without spin–orbit coupling or phonons, as the bare bands' conductivity masses, averaged over each edge's carriers at 300 K", "program": "The DFT code and BoltzTraP2 26.3.1", "known_error": "In our tests against HSE06 with spin–orbit coupling, r²SCAN's mean masses were 8% off for the electrons of 12 semiconductors and 13% off for the holes of nine, which were mostly too light."}, "notes": ["A carrier's mass is the harmonic mean over directions.", "The distance to the next band is the least at one k-point, among the states within 0.1 eV of the edge.", "Coordinates of k are in the reciprocal axes of the conventional cell."], "structure": {"cell": {"a": 6.568, "b": 11.237, "c": 6.258}, "sites": [["Na", "8j", 0.1408, 0.359, 0], ["Ge", "4a", 0, 0, 0.25], ["P", "8j", 0.1943, 0.1061, 0]], "relaxed_in": "r²SCAN", "starting_structure": "a calculated one, made by putting other elements into a structure from the Materials Project or the Crystallography Open Database and relaxing it with the learned potential PET-OMat"}, "values": {"electron_mass_mₑ": 0.74, "electron_masses_by_direction_mₑ": {"along a": 0.52, "along b": 0.55, "along c": 2.9}, "electron_density_of_states_mass_mₑ": 1.1, "effective_density_of_conduction_states_at_300_K_per_cm3": 2.8e+19, "conduction_bottom_at": "zone-boundary point k = (0, 1, 0)", "distance_to_the_next_conduction_band_eV": 1.28, "hole_mass_mₑ": 1.5, "hole_masses_by_direction_mₑ": {"along c": 0.98, "along a": 1.2, "along b": 9.8}, "hole_density_of_states_mass_mₑ": 2.8, "effective_density_of_valence_states_at_300_K_per_cm3": 1.2e+20, "valence_top_at": "near k = (0.55, 0, 0)", "distance_to_the_next_valence_band_eV": 0.38}, "ground_state": {"method": "r²SCAN", "program": "dft", "energy_above_hull_meV_per_atom": 33, "magnetic_order": "none"}, "notes_on_the_results": {"notes": ["The remaining notes are on the crystal's structure and ground state.", "At its size, the gap in r²SCAN is typically 20 to 40% too narrow, by our tests, and can be under half the real one."]}, "run_times": {"this_property": ["r²SCAN single point with band energies (10 atoms, 5×5×5 k-mesh, bands at 48 k-points): 13 s on 4 vCPUs (Intel Xeon).", "r²SCAN single point with band energies, 4 runs (10 atoms, 5×5×5 k-mesh): from 10 s (bands at 286 k-points) to 12 s (bands at 320 k-points) on 16 vCPUs (Intel Xeon), summing to 43 s.", "BoltzTraP2, band interpolation and Boltzmann transport (10 atoms, 4 bands, 547 irreducible k-points): 4 s on 4 vCPUs (AMD EPYC).", "Together these used 13 vCPU-minutes."]}}